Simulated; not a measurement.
{"step": "N2H4* + O* → NH2NH* + OH*", "face": "W(110)", "about": "Part of a network of reactions for the thermal atomic layer deposition of W on itself. The slab was cut from the crystal at rev-vdW-DF2's lattice (a = 3.172 Å), and is 6.7 Å thick, with its lowest 50% of atoms held. In rev-vdW-DF2's tests of this slab with Cl, CO and an adatom, a finer k-mesh than the energies' moved an energy of adsorption by up to 0.04 eV (2.1%), a wider cell (where the site was the same) by 0.010 eV (0.5%), and more held layers by 0.02 eV (0.8%), where the percentages are of those energies' mean size.", "method": "Plane-wave PAW DFT in our DFT code. rev-vdW-DF2 made the structures and vibrations, from starts that learned potentials proposed, and r²SCAN+rVV10, optB88-vdW and RPBE are single points on those structures. optB88-vdW is close kin to rev-vdW-DF2, so their agreement shows little, and RPBE has no dispersion, so it binds large fragments too weakly. A star marks what is adsorbed. Each fragment is alone in its cell on a clean face, where a film that grows is crowded and rough. Energies are electronic, with no zero-point energy unless they say so. The slab is W64, with its lowest 32 atoms held, in a cell of 1.14 nm² by 22.5 Å, with a dipole correction. Its k-mesh is 3×3 for structures and 3×3 for energies, which are extrapolated from a Gaussian smearing of 0.2 eV. Each energy had a search for lower electronic states. rev-vdW-DF2's also tested for a magnet, and the other methods have spin only where it found one. Wavenumbers are with the slab held still, so by the reduced mass the stretch of a bond to one of its atoms is too low, by up to about half where that atom is much the lighter. Reactants and products are each at their lowest found, and apart, from runs that aren't among those timed here. Atoms count as bonded within 1.22 times the sum of their covalent radii plus 0.1 Å, and hollows of different stacking aren't told apart.", "search": "The learned potential PET-MAD began 18 scans and 40 guesses with the bonds half made, and refined the lowest, which it also tried at 24 other places. Another learned potential climbed from 32 copies of the lowest tops. DFT tried 2 of the lowest paths, and a lower one may exist. Moves between sites and conformers are taken to be faster than the step. One calculator jumped between all these structures, which is the likely cause of any warning on its trajectory's energy.", "known_errors": ["Against 15 barriers of small molecules on Ru, Rh, Ir and NiAl, derived from measurements (three are those of functionals that match molecular beams, one of them RPBE), the mean absolute error was 0.41 eV (46% of the mean size) in rev-vdW-DF2, 0.50 (55%) in r²SCAN+rVV10, 0.35 (39%) in optB88-vdW and 0.16 (18%) in RPBE. On average rev-vdW-DF2 put the 7 from the gas 0.56 eV (77%) too low, the 5 splittings on the surface 0.29 eV (31%) too low and the 3 recombinations 0.28 eV (22%) too high. In rev-vdW-DF2, 29 differences between them of over 0.2 eV (0.87 on average) were 58% off, and 86% had the right sign. So rev-vdW-DF2 missed our pass mark (0.2 eV and 25%, with differences under 50% off and 85% right in sign). RPBE met it. Trends between faces are barely tested. No measured case had a halogen, a precursor or a large ligand, or was on Mo or a silicide.", "A random 162 steps were searched again on PET-MAD alone, about three times as hard and from another seed. In rev-vdW-DF2 its top was over 0.1 eV lower (about 14% of a typical barrier) in 24, and that much higher in 11. Only 10 of the lower ones were converged saddles that lead to the products, and those were at most 0.5 eV lower.", "As a test of the program alone, VASP made r²SCAN+rVV10 single points on the same structures for 1099 steps of smaller fragments without spin. Its barriers differed from our DFT code's by a mean 0.004 eV (0.6% of their mean size), and by at most 0.03."], "outcome": "The top is a saddle that was converged on DFT's forces, with a negative curvature along its mode. DFT relaxations from its two sides gave the structures before and after it. Those could stop at 0.05 eV/Å, so either may be a shelf and no true minimum.", "top_above_the_reactants_eV": {"rev-vdW-DF2": 0.6, "r²SCAN+rVV10": 0.66, "optB88-vdW": 0.59, "RPBE": 0.63, "range": "0.07 eV, 11% of their mean size (0.07 eV without RPBE)"}, "reaction_energy_eV": {"rev-vdW-DF2": -0.05, "r²SCAN+rVV10": -0.08, "optB88-vdW": -0.03, "RPBE": 0.07, "range": "0.15 eV, of values near zero (0.05 eV without RPBE)", "signs": "differ, but only by RPBE's"}, "rates": {"about": "By transition-state theory, at kT/h over the highest in free energy of the top and the two sides, with no tunnelling, diffusion or count of equivalent paths. Where two fragments meet, a constant is per site, and is to be multiplied by both coverages. The adsorbate's atoms vibrate harmonically on a rigid slab, with imaginary modes and those under 50 cm⁻¹ raised to that, which understates the entropy of what is loosely bound.", "°C": [200, 300, 400], "forward": {"rev-vdW-DF2_zero_point_change_to_the_top_eV": -0.12, "rev-vdW-DF2_prefactor_over_the_top_at_300_°C_per_s": "3.3e+12", "log10_rate_constant_per_s": {"rev-vdW-DF2": [7.4, 8.3, 9.0], "r²SCAN+rVV10": [6.7, 7.7, 8.5], "optB88-vdW": [7.5, 8.4, 9.0], "RPBE": [7.1, 8.0, 8.7], "range": [0.8, 0.7, 0.5], "range_without_RPBE": [0.8, 0.7, 0.5]}}, "backward": {"rev-vdW-DF2_zero_point_change_to_the_top_eV": -0.09, "rev-vdW-DF2_prefactor_over_the_top_at_300_°C_per_s": "6.8e+12", "log10_rate_constant_per_s": {"rev-vdW-DF2": [7.0, 8.0, 8.7], "r²SCAN+rVV10": [5.9, 7.1, 8.0], "optB88-vdW": [7.1, 8.1, 8.8], "RPBE": [7.8, 8.7, 9.3], "range": [1.9, 1.6, 1.3], "range_without_RPBE": [1.2, 1.0, 0.8]}}}, "in_rev-vdW-DF2": {"apart": {"N2H4*": "N to 1 W (×2)", "O*": "O to 3 W", "NH2NH*": "N to 2 W; N to 1 W", "OH*": "O to 3 W"}, "along_the_path": {"before": {"eV_against_the_top_on_the_structures_mesh": -0.6, "parting_N4–H5_Å": 1.03, "forming_H5–O7_Å": 2.48, "bonded": "N to 1 W (×2); O to 3 W"}, "top": {"eV_against_the_top_on_the_structures_mesh": 0.0, "parting_N4–H5_Å": 1.4, "forming_H5–O7_Å": 1.12, "bonded": "N to 1 W (×2); O to 2 W"}, "after": {"eV_against_the_top_on_the_structures_mesh": -0.02, "parting_N4–H5_Å": 1.66, "forming_H5–O7_Å": 1.02, "bonded": "N to 1 W (×2); O to 2 W"}}, "at_the_top": {"bonds_to_the_slab_Å": {"N1–W(s)": [2.26], "N4–W(s)": [2.16], "O7–W(s)": [2.07, 2.08]}, "own_bonds_Å": {"N1–H2": 1.03, "N1–H3": 1.03, "N1–N4": 1.46, "N4–H6": 1.03, "H5–O7": 1.12}, "bader_charge_e": -1.06, "bader_charges_e": {"N1": -0.76, "H2": 0.38, "H3": 0.38, "N4": -0.82, "H5": 0.56, "H6": 0.36, "O7": -1.17}, "work_function_eV": {"clean": 5.02, "with_it": 4.16}, "d_band_centre_of_the_bonded_atoms_when_clean_eV": 0.0, "largest_move_of_a_slab_atom_Å": 0.14, "wavenumbers_cm-1": "511i 139 183 218 313 378 453 553 558 651 853 915 1069 1187 1304 1370 1410 1552 3256 3342 3355", "structure_Å": "N1 0.00 0.00 2.23; H2 0.97 0.11 2.55; H3 -0.50 -0.62 2.88; N4 -0.65 1.30 2.13; H5 -2.00 0.95 2.04; H6 -0.36 1.90 2.91; O7 -2.96 0.60 1.58; W(s) 0.22 -0.70 0.09; W(s) -0.64 1.98 0.09; W(s) -2.59 -0.74 0.04; W(s) -3.53 1.90 0.06"}}, "run_times": ["a search for a fragment's poses with the learned potential PET-MAD (70 atoms): 84 s on 16 vCPUs (AMD EPYC).", "a search for a step's saddles with the learned potential PET-MAD (71 atoms): 881 s on 16 vCPUs (AMD EPYC).", "rev-vdW-DF2 search for a saddle and its ends in our DFT code, with the learned potential PET-MAD choosing the steps (71 atoms): 789 s on 16 vCPUs (AMD EPYC).", "rev-vdW-DF2 relaxation of a slab in our DFT code (64 atoms): 78 s on 16 vCPUs (Intel Xeon).", "rev-vdW-DF2 single point on a slab in our DFT code, with a search for lower electronic states, 3 runs (64 to 71 atoms): 35 to 337 s each on 16 vCPUs (AMD EPYC).", "r²SCAN+rVV10 single point on a slab in our DFT code, with a search for lower electronic states, 2 runs (64 to 71 atoms): 196 to 230 s each on 16 vCPUs (Intel Xeon).", "optB88-vdW single point on a slab in our DFT code, with a search for lower electronic states, 2 runs (64 to 71 atoms): 75 to 102 s each on 16 vCPUs (AMD EPYC).", "RPBE single point on a slab in our DFT code, with a search for lower electronic states, 2 runs (64 to 71 atoms): 36 to 62 s each on 16 vCPUs (AMD EPYC).", "searches for saddles and their ends with a learned potential, and not DFT (71 atoms): 24 s on one shared H100.", "rev-vdW-DF2 force constants of an adsorbate by finite differences in our DFT code, 2 runs (71 atoms): 478 to 630 s each on 16 vCPUs (AMD EPYC)."]}